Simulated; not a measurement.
{"formula": "Eu3As2S8", "space_group": "R-3c", "property": "magnetic ground state among collinear orders", "method": {"name": "r²SCAN+rVV10", "program": "dft", "known_error": "On compounds whose moments are Eu's in our tests, it told rightly whether a magnet has a net moment or is an antiferromagnet in 40 of 65, gave a net moment to 25 of the 51 antiferromagnets, and gave moments to all 6 that have no magnetic order. Its competing phases and elements may have used one too. Put on one zero, their energies agreed within 0.13 meV per atom in nine of ten, but about one magnetic run in fifty ended in another state."}, "notes": ["The moments are spins alone, and a site's is that within a sphere whose radius is about 0.4 of its atom's shortest bond.", "A label such as S1 counts that element's sites, in the structure's order.", "r²SCAN can make the volume of a compound of divalent Eu 5% too small.", "r²SCAN puts europium's filled 4f states too high, so the real gap may be much wider than r²SCAN's."], "caution": "Some of these results are doubtful; see the notes after them.", "values": {"magnetic_order": "antiferromagnetic", "kind_of_order_is_decided_in_this_method": false, "net_moment_μB_per_formula_unit": 0.0, "site_moments_μB": {"Eu": [6.77, -6.77], "S1": [0.04, -0.04]}, "list_of_orders": [{"order": "the ground state's order (spins opposed in none of the Eu–Eu pairs at 5.06 Å, all at 5.41 Å and all at 5.50 Å)", "energy_meV_per_magnetic_atom": -2.9}, {"order": "spins opposed in 2/3 of the Eu–Eu pairs at 5.06 Å, half at 5.41 Å and 1/6 at 5.50 Å", "energy_meV_per_magnetic_atom": -2.1}, {"order": "spins opposed in 1/3 of the Eu–Eu pairs at 5.06 Å, 2/3 at 5.41 Å and 2/3 at 5.50 Å", "energy_meV_per_magnetic_atom": -2.1}, {"order": "spins opposed in 2/3 of the Eu–Eu pairs at 5.06 Å, 1/3 at 5.41 Å and 2/3 at 5.50 Å", "energy_meV_per_magnetic_atom": -2.0}, {"order": "parallel spins", "energy_meV_per_magnetic_atom": 0}]}, "structure": {"cell": {"a": 9.078, "c": 27.301}, "sites": [["Eu", "18e", 0.3216, 0, 0.25], ["As", "12c", 0, 0, 0.1599], ["S", "12c", 0, 0, 0.0788], ["S", "36f", 0.0369, 0.2435, 0.6858]], "relaxed_in": "r²SCAN+rVV10", "starting_structure": "a measured one from the Crystallography Open Database"}, "ground_state": {"method": "r²SCAN+rVV10", "program": "dft", "energy_above_hull_meV_per_atom": 39}, "notes_on_the_results": {"notes": ["By their coarse meshes of k-points, the list's energies can be several meV off.", "Its volume ends 5% smaller than in the measured structure from which it began, which is beyond the usual error.", "The magnetic order is undecided, since the lowest states are too close to rank with confidence. One of them has a net moment of 7.0 μB per formula unit, and the values are for another. Spins are parallel out to 5.34 Å, and opposed in all of the Eu–Eu pairs at 5.41 Å and in all at 5.50 Å. The spins form alternating (001) layers, 4.6 Å apart.", "This is the lowest state found from 13 collinear starts. The list's distances and energies, per Eu, are from rougher runs with fewer k-points, on the structure relaxed from parallel spins. With the full k-points, and relaxed only where that promised a gain, this state lies 2.7 meV per Eu below parallel spins. Relaxing this order promised next to no gain, so its structure is the one to which the parallel start relaxed. The gap depends on the order: in r²SCAN+rVV10 and on the same k-points, another state, with a net moment of 7.0 μB per formula unit, has a gap that is 0.07 eV narrower. The list leaves out further states, from −2.0 up."]}}